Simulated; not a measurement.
{"fragment": "CH3CH2I", "formula": "C2H5I", "covered_by": "(Cp)*, 3 in the cell, or 1.9 a nm²", "abbreviations": {"Cp": "cyclopentadienyl, C5H5"}, "face": "Ir(111)", "about": "Part of a network of reactions for the thermal atomic layer deposition of Ir on itself. The slab was cut from the crystal at rev-vdW-DF2's lattice (a = 3.859 Å), and is 11.1 Å thick, with its lowest 67% of atoms held. In rev-vdW-DF2's tests of this slab with Cl, CO and an adatom, a finer k-mesh than the energies' moved an energy of adsorption by up to 0.02 eV (1.0%), a wider cell (where the site was the same) by 0.05 eV (2.3%), and more held layers by 0.06 eV (2.9%), where the percentages are of those energies' mean size.", "method": "Plane-wave PAW DFT in our DFT code. rev-vdW-DF2 made the structures and vibrations, from starts that learned potentials proposed, and r²SCAN+rVV10, optB88-vdW and RPBE are single points on those structures. optB88-vdW is close kin to rev-vdW-DF2, so their agreement shows little. RPBE has no dispersion, so it binds large fragments too weakly, to the slab and to each other. A star marks what is adsorbed. Energies are electronic, with no zero-point energy unless they say so. PET-MAD ran with D3 dispersion. The slab is Ir150, with its lowest 100 atoms held, in a cell of 1.61 nm² by 30 Å, with a dipole correction. Its k-mesh is 2×2 shifted for structures and 3×3 shifted for energies, which are extrapolated from a Gaussian smearing of 0.2 eV. Each energy had a search for lower electronic states. rev-vdW-DF2's also tested for a magnet, and the other methods have spin only where it found one. In a bond or a structure the slab's atoms are marked (s) and the layer's (l), and z is from the slab's highest atom under the layer alone. Atoms count as bonded within 1.22 times the sum of their covalent radii plus 0.1 Å, and hollows of different stacking aren't told apart. Wavenumbers are with the slab held still, so by the reduced mass the stretch of a bond to one of its atoms is too low, by up to about half where that atom is much the lighter. The layer is held still too, so the stretch of a heavy atom's bond to one of its light atoms can be several times too low. The layer's copies are spectators, and whatever the equation names is added to them. Every structure has that same count, which stay whole on the slab but are arranged anew, and its energy is taken against the layer alone, as its own search arranged it, which needn't be the lowest way. What is added can squeeze the spectators into the rest of a small cell, which can cost more than on a wide face at this coverage. Only a metal atom that is added, bare or in a complex, may bond to spectators, and not if one of its ligands is their like. Any other bond to one counts as another species, and so as another step. Whether such a layer would form, or last at a process's temperature, isn't tested here.", "the_layer_alone_in_rev-vdW-DF2": {"copies_by_their_bonds": {"C to 1 Ir (×5)": 3}}, "known_errors": ["Against 9 binding energies of H, O and small molecules on Ru, Rh and Ir, derived from measurements, the mean absolute error was 0.33 eV (29% of the mean size) in rev-vdW-DF2, 0.49 (43%) in r²SCAN+rVV10, 0.33 (29%) in optB88-vdW and 0.29 (25%) in RPBE. In rev-vdW-DF2, all of them were too strong. RPBE's error is mostly that of NH₃ and two alkanes, which it binds too weakly or not at all. In rev-vdW-DF2, 7 differences between them of over 0.2 eV (0.61 on average) were 25% off, and 100% had the right sign. So rev-vdW-DF2 missed our pass mark (0.2 eV and 25%, with differences under 50% off and 85% right in sign). Trends between faces are barely tested. No measured case had a halogen, a precursor or a large ligand, or was on Mo or a compound.", "That check is of clean faces. Among spectators only two values were checked, water's binding among O on Ru and CO's barrier to burning among O on Rh (with 0.44 of a layer, against the measured 0.5), and the mean absolute error was 0.18 eV (20% of the mean size) in rev-vdW-DF2, 0.33 (37%) in r²SCAN+rVV10, 0.18 (21%) in optB88-vdW and 0.27 (30%) in RPBE. These are too few for a pass.", "A lower arrangement may exist. A fragment that is no step's reactant has seldom had such a start.", "Of 161 random states and tops on covered faces, a search twice as long from another seed found one lower by over 0.1 eV for 29 (18%), by 1.12 eV at most, and only a higher one for 25. It found one for 1 of the 2 that had none.", "In 14 random cases with no spin in the narrower cells, VASP's r²SCAN+rVV10 gave the saddles' heights over their two ends within 0.008 eV of this program's on average (1.0% of their mean size), and 0.04 eV at worst."], "search": "The learned potential PET-MAD relaxed 73 starts, and then 32 changes to the lowest. Another learned potential relaxed the lowest again. DFT relaxed 4 of the proposed structures.", "reaction": "CH3CH2I(g) → CH3CH2I*", "its_energy_eV": {"covered": {"rev-vdW-DF2": -0.93, "r²SCAN+rVV10": -1.12, "optB88-vdW": -0.99, "RPBE": 0.17, "range": "1.29 eV, 161% of their mean size (0.19 eV without RPBE)", "signs": "differ, but only by RPBE's"}, "clean": {"rev-vdW-DF2": -1.17, "r²SCAN+rVV10": -1.42, "optB88-vdW": -1.13, "RPBE": -0.15}}, "rise_from_the_clean_face_eV": {"rev-vdW-DF2": 0.24, "r²SCAN+rVV10": 0.29, "optB88-vdW": 0.14, "RPBE": 0.32, "range": "0.18 eV, 73% of their mean size (0.15 eV without RPBE)", "signs": "agree"}, "in_rev-vdW-DF2": {"bonded": "I to 1 Ir", "bonded_on_the_clean_face": "I to 3 Ir", "bonds_to_the_slab_Å": {"I8–Ir(s)": [2.68]}, "own_bonds_Å": {"C1–H2": 1.1, "C1–H3": 1.1, "C1–H4": 1.1, "C1–C5": 1.51, "C5–H6": 1.1, "C5–H7": 1.1, "C5–I8": 2.21}, "bader_charge_e": 0.19, "bader_charges_e": {"C1": 0.03, "H2": 0.0, "H3": -0.0, "H4": 0.03, "C5": -0.14, "H6": 0.06, "H7": 0.03, "I8": 0.18}, "work_function_eV": {"the_layer_alone": 4.04, "with_it": 3.73}, "wavenumbers_cm-1": "25 31 37 88 103 126 237 252 431 712 930 947 1035 1158 1204 1355 1394 1423 1427 2902 2919 2952 3003 3031", "to_the_nearest_spectators_Å": ["H6–H(l) 2.59", "I8–H(l) 3.80", "I8–H(l) 4.38"], "structure_Å": "C1 0.00 0.00 3.55; H2 0.67 -0.80 3.90; H3 0.01 0.80 4.30; H4 0.41 0.39 2.61; C5 -1.38 -0.57 3.34; H6 -1.42 -1.33 2.54; H7 -1.87 -0.94 4.26; I8 -2.79 0.94 2.55; Ir(s) -2.58 0.75 -0.11; H(l) -1.28 -3.92 2.42; H(l) -6.59 0.82 2.40; H(l) 0.17 4.17 2.47"}, "notes": ["Some of the clean face's values are from a cell of another width."], "run_times": ["a search for a fragment's layers with the learned potential PET-MAD (230 atoms): 4,885 s on 16 vCPUs (AMD EPYC).", "anneals by molecular dynamics, and relaxations with a learned potential, and not DFT (180 atoms): 146 s on one shared H100.", "relaxations with a learned potential, and not DFT, 2 runs (180 to 188 atoms): 1 s each on one shared H100.", "rev-vdW-DF2 relaxation of a slab in our DFT code, 8 runs (180 to 188 atoms): 257 to 739 s each on 16 vCPUs (AMD EPYC, Intel Xeon).", "a run of our DFT code that needed more memory, 2 runs (180 to 188 atoms): 338 to 708 s each on 16 vCPUs (AMD EPYC, Intel Xeon).", "rev-vdW-DF2 single point on a slab in our DFT code, with a search for lower electronic states, 2 runs (180 to 188 atoms): 767 to 884 s each on 32 vCPUs (AMD EPYC).", "a search for a fragment's poses with the learned potential PET-MAD (158 atoms): 838 s on 16 vCPUs (AMD EPYC).", "a search for a fragment's poses among spectators with the learned potential PET-MAD (188 atoms): 695 s on 16 vCPUs (AMD EPYC).", "r²SCAN+rVV10 single point on a slab in our DFT code, with a search for lower electronic states, 2 runs (180 to 188 atoms): 626 to 746 s each on 16 vCPUs (AMD EPYC).", "optB88-vdW single point on a slab in our DFT code, with a search for lower electronic states, 2 runs (180 to 188 atoms): 331 to 467 s each on 16 vCPUs (AMD EPYC, Intel Xeon).", "RPBE single point on a slab in our DFT code, with a search for lower electronic states, 2 runs (180 to 188 atoms): 235 to 238 s each on 16 vCPUs (AMD EPYC).", "rev-vdW-DF2 single point on a slab in our DFT code, with a search for lower electronic states (180 atoms): 118 s on 16 vCPUs (AMD EPYC).", "rev-vdW-DF2 force constants of an adsorbate by finite differences in our DFT code, 2 runs (188 atoms): 1,347 to 1,699 s each on 16 vCPUs (AMD EPYC)."]}